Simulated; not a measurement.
{"formula": "Au2Ga3Al", "space_group": "P-4m2", "property": "optical response and colour of a metal", "method": {"name": "r²SCAN", "program": "dft", "known_error": "In our tests on 21 metals, its reflectance near 633 nm missed the measured one by 4 percentage points in the median, but by 19 to 28 in copper, TiN and AuAl₂, and in an earlier test by 38 in VN."}, "notes": ["The spectrum is that of independent particles, without local fields or spin–orbit coupling. The free electrons' damping isn't calculated, but taken as 0.1 eV. The transitions between bands are smeared by 0.1 eV, and their lifetimes, which would smooth peaks and dips, are left out.", "A reflectance is a flat surface's at normal incidence, and the colour is that of its mirror reflection in daylight. They and ε are means over polarisations. The film is free-standing and has that mean ε, and the sunlight is AM1.5G. The sphere is far smaller than the wavelength, and a value for a range is a mean over photon energy. The dip is the lowest clear local minimum from 390 to 750 nm, and its place is only rough.", "r²SCAN puts the filled d bands of Au too high, so any transitions from them begin too low, in a true metal by some tenths of an eV.", "The lowest plasmon is taken as the first energy at which ε₁ rises through zero with an ε₂ under 2, or under 5 if that zero is sharp. The strongest peak of energy loss can lie far higher. Over 8 eV ε₁ often grazes zero, so the plasmon can be many eV wide, and another zero could have counted. Its energy hasn't been tested against measurement."], "values": {"unscreened_plasma_energy_of_free_electrons_eV": 7.48, "least_unscreened_plasma_energy_over_polarisations_eV": 7.26, "polarisation_of_plasmon_and_onset": "none, as they are those of the mean ε", "lowest_plasmon_eV": 14.83, "interband_onset_eV": null, "reflectance_percent": {"450 nm": 65, "550 nm": 52, "633 nm": 54, "650 nm": 58}, "permittivity_at_633_nm": {"ε1": -4.4, "ε2": 13}, "dip_in_reflectance": {"wavelength_nm": 580, "reflectance_percent": 49}, "interband_ε2": {"0.5 eV": 52, "0.75 eV": 33, "1 eV": 25, "1.25 eV": 19, "1.5 eV": 12, "2 eV": 12, "3 eV": 15, "5 eV": 4.5}, "plasmonic_quality_−ε1/ε2_at_633_nm": 0.35, "colour_CIELAB": {"L*": 78, "a*": 2, "b*": -10, "C*": 10}, "sunlight_absorbed_by_an_opaque_piece_percent": 28, "daylight_through_a_10_nm_film_percent": 24, "width_of_hyperbolic_range_eV": 0.0, "absorption_of_a_small_sphere_in_water_um2_per_um3": {"400 to 700 nm": 14, "700 to 1350 nm": 3.8}, "mean_interband_ε2_from_800_to_2500_nm": 26}, "structure": {"cell": {"a": 4.295, "c": 6.038}, "sites": [["Au", "2g", 0, 0.5, 0.2567], ["Ga", "1a", 0, 0, 0], ["Ga", "1b", 0.5, 0.5, 0], ["Ga", "1c", 0.5, 0.5, 0.5], ["Al", "1d", 0, 0, 0.5]], "relaxed_in": "r²SCAN", "starting_structure": "a calculated one from the Open Quantum Materials Database"}, "ground_state": {"method": "r²SCAN", "program": "dft", "energy_above_hull_meV_per_atom": 4, "magnetic_order": "none"}, "notes_on_the_results": {"notes": ["The free electrons' plasma energy is 7.48 eV (7.6 across c and 7.3 along c). The mean ε₁ first rises through zero at 2.11 eV, but with an ε₂ of 15 that is too damped to count as a plasmon. The lowest zero that is sharp, or has little loss, is the plasmon at 14.83 eV.", "Up to 8 eV, the mean ε₂ of the transitions between bands has a local peak of 24 at 2.5 eV. It is already over 1 at 0.3 eV, the lowest energy that is looked at, so no onset is given. A clear window, in which it stays under 1 just above the plasmon, is looked for only where the plasmon lies under 5 eV.", "At 633 nm, depending on the polarisation, it reflects 56% across c and 52% along c, a contrast of 4 points.", "Between 0.5 and 5 eV, a small sphere of it in water absorbs with its most prominent peak at 1.97 eV, where its cross-section for each volume is 17 μm² per μm³ and ε is −3.0 + 12i for the polarisation that absorbs most. By 5 eV that cross-section has risen further, to 115. The sphere's plasmon needs ε₁ near −3.5 and a small ε₂.", "From 2.06 eV to 2.17 eV, ε₁ is negative for one polarisation and positive for another, and that is the widest of several such stretches. But to count as hyperbolic it has to be larger in size than ε₂ in both, and no such range is 0.05 eV wide. Within that stretch it comes nearest at 2.09 eV, where ε is −1.4 + 15i across c and 1.2 + 14i along c."]}, "run_times": {"this_property": ["r²SCAN single point with independent-particle optics (6 atoms, 490 k-points, 245-point k-mesh for the optics, 74 bands, k·p interpolation between the k-points): 36 s on 4 vCPUs (AMD EPYC)."]}}